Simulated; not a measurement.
{"series": "Loss of a proton from Au(III) with 1 × malonate, at a net charge of q", "what_changes": "the net charge q, by protons", "about": "These values are gathered from the members' own records, and the series may have further members that aren't given here. A pair of members is compared in the methods that have both. The methods disagree on it if two put it in opposite orders, each by more than any stated margin, and it's otherwise too close to tell if one is within that margin. Signs are counted likewise. A percentage is null where the mean size is within the margin. Agreement between methods doesn't show that they're right.", "quantities": [{"quantity": "pKa, with 12 outer waters", "methods_and_checks": ["Single points in def2-TZVPD and SMD water, with any CCSD(T) in a local approximation (DLPNO) and near its basis limit, on B3LYP-D4's structures and vibrations of the lowest forms that a learned potential proposed, at 25 °C. Any CCSD(T) has ωB97M-V's outer waters. All methods share their arrangements, which scatter by about 6 kJ/mol a solute, so small differences between members may be chance. Against 183 pKa values of complexes and oxoacids that were measured, or follow from measured constants, ωB97M-V's values with 12 outer waters were 1.6 powers of ten off on average (26% of their mean size), with a mean error of −0.3. The other methods' average misses were: PBE0-D3(BJ) 2.2, r²SCAN-D4 2.6, CCSD(T) 2.1 (on 81). Between like-charged cases that differ only in the ion or the ligand, the 1548 changes were off by 55% of their measured mean size, and 90% of the 1221 of a power of ten or more had the right sign. Within one oxidation state, the 563 changes were off by 80% of their measured mean size, and 85% of the 362 of a power of ten or more had the right sign. The check of ωB97M-V, whose marks were 2 powers of ten, 50% and 85%, was missed. "], "members": [{"member": "q = +2", "note": "[Au(C₃H₃O₄)(H₂O)₃]²⁺ ⇌ [Au(C₃H₃O₄)(OH)(H₂O)₂]⁺ + H⁺. Its record lists a doubt.", "ωB97M-V": -3.7, "PBE0-D3(BJ)": -4.0, "r²SCAN-D4": -4.5, "CCSD(T)": -4.8}, {"member": "q = +1", "note": "[Au(C₃H₃O₄)(OH)(H₂O)₂]⁺ ⇌ [Au(C₃H₂O₄)(OH)(H₂O)] + H₂O + H⁺.", "ωB97M-V": 1.2, "PBE0-D3(BJ)": -0.3, "r²SCAN-D4": -0.4, "CCSD(T)": 0.2}], "agreement": {"margin": 0.5, "all methods": {"on_each_member's_sign": {"agree": 1, "disagree": 0, "too_close_to_tell": 1}, "on_each_pair's_order": {"agree": 1, "disagree": 0}}, "PBE0-D3(BJ) against ωB97M-V": {"on_each_member's_sign": {"agree": 1, "disagree": 0, "too_close_to_tell": 1}, "on_each_pair's_order": {"agree": 1, "disagree": 0}, "mean_difference": -0.9, "mean_absolute_difference_as_percent_of_the_mean_size": 36.7, "mean_absolute_difference_in_changes_between_members_as_percent_of_their_mean_size": 24.5}, "r²SCAN-D4 against ωB97M-V": {"on_each_member's_sign": {"agree": 1, "disagree": 0, "too_close_to_tell": 1}, "on_each_pair's_order": {"agree": 1, "disagree": 0}, "mean_difference": -1.2, "mean_absolute_difference_as_percent_of_the_mean_size": 49.0, "mean_absolute_difference_in_changes_between_members_as_percent_of_their_mean_size": 16.3}, "CCSD(T) against ωB97M-V": {"on_each_member's_sign": {"agree": 1, "disagree": 0, "too_close_to_tell": 1}, "on_each_pair's_order": {"agree": 1, "disagree": 0}, "mean_difference": -1.05, "mean_absolute_difference_as_percent_of_the_mean_size": 42.9, "mean_absolute_difference_in_changes_between_members_as_percent_of_their_mean_size": 2.0}}}, {"quantity": "pKa, with no outer waters", "methods_and_checks": ["Single points in def2-TZVPD and SMD water, with any CCSD(T) in a local approximation (DLPNO) and near its basis limit, on B3LYP-D4's structures and vibrations of the lowest forms that a learned potential proposed, at 25 °C. Each species' form was chosen by ωB97M-V, allowing for outer waters, and so needn't be its lowest without them, or in another method. Against 184 pKa values of complexes and oxoacids that were measured, or follow from measured constants, ωB97M-V's values with no outer waters were 3.7 powers of ten off on average (61% of their mean size), with a mean error of −1.6. The other methods' average misses were: PBE0-D3(BJ) 3.7, r²SCAN-D4 3.6, LC-ωPBE-D3(BJ) 3.8, CCSD(T) 4.3 (on 98). Between like-charged cases that differ only in the ion or the ligand, the 1583 changes were off by 91% of their measured mean size, and 87% of the 1256 of a power of ten or more had the right sign. Within one oxidation state, the 564 changes were off by 118% of their measured mean size, and 85% of the 363 of a power of ten or more had the right sign. The check of ωB97M-V, whose marks were 2 powers of ten, 50% and 85%, was missed. "], "members": [{"member": "q = +2", "note": "[Au(C₃H₃O₄)(H₂O)₃]²⁺ ⇌ [Au(C₃H₃O₄)(OH)(H₂O)₂]⁺ + H⁺. Its record lists a doubt.", "ωB97M-V": -13.6, "PBE0-D3(BJ)": -11.2, "r²SCAN-D4": -12.5, "LC-ωPBE-D3(BJ)": -10.6, "CCSD(T)": -13.0}, {"member": "q = +1", "note": "[Au(C₃H₃O₄)(OH)(H₂O)₂]⁺ ⇌ [Au(C₃H₂O₄)(OH)(H₂O)] + H₂O + H⁺.", "ωB97M-V": -8.1, "PBE0-D3(BJ)": -6.6, "r²SCAN-D4": -7.9, "LC-ωPBE-D3(BJ)": -6.5, "CCSD(T)": -7.4}], "agreement": {"margin": 0.5, "all methods": {"on_each_member's_sign": {"agree": 2, "disagree": 0}, "on_each_pair's_order": {"agree": 1, "disagree": 0}}, "PBE0-D3(BJ) against ωB97M-V": {"on_each_member's_sign": {"agree": 2, "disagree": 0}, "on_each_pair's_order": {"agree": 1, "disagree": 0}, "mean_difference": 1.95, "mean_absolute_difference_as_percent_of_the_mean_size": 18.0, "mean_absolute_difference_in_changes_between_members_as_percent_of_their_mean_size": 16.4}, "r²SCAN-D4 against ωB97M-V": {"on_each_member's_sign": {"agree": 2, "disagree": 0}, "on_each_pair's_order": {"agree": 1, "disagree": 0}, "mean_difference": 0.65, "mean_absolute_difference_as_percent_of_the_mean_size": 6.0, "mean_absolute_difference_in_changes_between_members_as_percent_of_their_mean_size": 16.4}, "LC-ωPBE-D3(BJ) against ωB97M-V": {"on_each_member's_sign": {"agree": 2, "disagree": 0}, "on_each_pair's_order": {"agree": 1, "disagree": 0}, "mean_difference": 2.3, "mean_absolute_difference_as_percent_of_the_mean_size": 21.2, "mean_absolute_difference_in_changes_between_members_as_percent_of_their_mean_size": 25.5}, "CCSD(T) against ωB97M-V": {"on_each_member's_sign": {"agree": 2, "disagree": 0}, "on_each_pair's_order": {"agree": 1, "disagree": 0}, "mean_difference": 0.65, "mean_absolute_difference_as_percent_of_the_mean_size": 6.0, "mean_absolute_difference_in_changes_between_members_as_percent_of_their_mean_size": 1.8}}}]}